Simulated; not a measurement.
{"formula": "TiCoSb", "space_group": "F-43m", "property": "the elastic constants, and the bulk, shear and Young's moduli, in a hybrid", "method": {"name": "small strains in a hybrid, starting from the crystal as relaxed in PBE0", "program": "dft", "run_in": "PBE0", "as_run": ["The DFT code strained the relaxed crystal in PBE0. Its stresses are corrected for a coarse k-mesh by runs of r²SCAN."], "in_general": "The crystal is strained slightly along each independent direction, in the hybrid that relaxed it and its own magnetic order. Each cell's atoms are relaxed on a coarse k-mesh, and r²SCAN's change of stress on a fine one corrects for that, except in a magnetic or correlated insulator, or where a strain nearly closes r²SCAN's gap. The moduli are Hill's means at 0 K. The DFT code relaxes the crystal and each strained cell's atoms, and gives the stresses. Our own scripts combine them and fit the constants."}, "notes": ["The DFT code strained the relaxed crystal in PBE0. Its stresses are corrected for a coarse k-mesh by runs of r²SCAN."], "structure": {"cell": {"a": 5.814}, "sites": [["Ti", "4a", 0, 0, 0], ["Co", "4c", 0.25, 0.25, 0.25], ["Sb", "4b", 0.5, 0.5, 0.5]], "relaxed_in": "PBE0", "starting_structure": "a calculated one from the Materials Project"}, "values": {"bulk_modulus_in_GPa": 165, "shear_modulus_in_GPa": 89, "Young's_modulus_in_GPa": 226}, "notes_on_the_results": {"notes": ["Elastic constants in GPa (atoms relaxed under strains of about 1%): C₁₁ = 308, C₁₂ = 93.9, C₄₄ = 78.7.", "A polycrystal, by Hill's mean: bulk modulus 165 GPa, shear modulus 89.0 GPa, Young's modulus 226 GPa, Poisson's ratio 0.27.", "Held at the hybrid's lattice and not its own, and with its atoms relaxed, r²SCAN gives a bulk modulus of 169 GPa and a shear modulus of 89.3 GPa."]}, "run_times": {"this_calculation": ["r²SCAN relaxation in a fixed cell for the elastic constants, 3 runs (3 atoms, 7×7×7 k-mesh): from 4 s (1 step) to 7 s (3 steps) on 4 vCPUs (AMD EPYC), summing to 18 s.", "PBE0 relaxation in a fixed cell for the elastic constants, 2 runs (3 atoms, 5×5×5 k-mesh, 2 steps): 10 s each on 16 vCPUs (Intel Xeon).", "r²SCAN single point for the elastic constants, 4 runs (3 atoms): from 4 s (5×5×5 k-mesh) to 5 s (7×7×7 k-mesh) on 4 vCPUs (AMD EPYC), summing to 17 s.", "Together these used 7.7 vCPU-minutes."]}}